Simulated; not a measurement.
{"formula": "Ta8Ir", "space_group": "I4/mmm", "property": "relaxed structure and formation energy", "method": {"name": "r²SCAN", "program": "dft", "known_error": "On alloys and other crystals with few anions or none in our tests, it missed measured formation enthalpies by 0.05 eV per atom and volumes by 1.5% on average. Its competing phases and elements may have used any of our builds. Put on one zero, their energies agreed within 0.13 meV per atom in nine of ten, but about one magnetic run in fifty ended in another state."}, "notes": ["A learned potential took the relaxation's first steps, and DFT finished it. No distortion of lower symmetry was looked for, except any that an order of spins or orbitals brings, so the crystal may be unstable against one.", "The values with spin–orbit coupling rest on a further run, with no atom moved. All the others leave it out.", "The hull is built from a list of measured and predicted phases of these elements, in the same method. Most of those were relaxed by a learned potential and then loosely by DFT, which in a few left the potential's cell as it was.", "In our tests the cohesive energies of 22 transition metals missed by 0.4 eV per atom on average, and a compound carries its elements' errors in proportion.", "The states at the Fermi level are averaged over about 0.1 eV.", "A label such as Ta1 counts that element's sites, in the structure's order.", "The formation energy is relative to bcc Ta and fcc Ir.", "Our list of phases has no other structure of this formula, so none was compared."], "structure": {"cell": {"a": 9.728, "c": 3.323}, "sites": [["Ta", "8h", 0.3354, 0.3354, 0], ["Ta", "8i", 0.3326, 0, 0], ["Ir", "2a", 0, 0, 0]], "relaxed_in": "r²SCAN", "before_relaxation": {"source": "a calculated one from the Alexandria database", "space_group": "I4/mmm", "cell": {"a": 9.771, "c": 3.336}, "sites": [["Ta", "8h", 0.3354, 0.3354, 0], ["Ta", "8i", 0.3321, 0, 0], ["Ir", "2a", 0, 0, 0]]}}, "values": {"formation_energy_eV_per_atom": -0.216, "energy_above_hull_meV_per_atom": 30, "cohesive_energy_eV_per_atom": 8.08, "band_gap_eV": 0.0, "states_at_fermi_level_per_eV_per_atom": 0.86, "unenhanced_sommerfeld_coefficient_mJ_per_K2_per_mol_of_atoms": 2.02, "density_g_per_cm3": 17.32, "volume_Å3_per_atom": 17.47, "magnetic_order": "none", "formation_energy_with_spin_orbit_eV_per_atom": -0.223, "band_gap_with_spin_orbit_eV": 0.0, "states_at_fermi_level_with_spin_orbit_per_eV_per_atom": 0.88, "dimensions_of_bonding": 3, "is_polar": false, "nearest_neighbours_Å": {"Ta–Ir": 2.81, "Ta–Ta": 2.83}, "neighbours": {"Ta1": "2 Ir at 2.81 Å and 12 Ta at 2.83 to 3.32 Å", "Ta2": "13 Ta (8 at 2.83 to 2.84 and 5 at 3.26 to 3.32 Å) and 1 Ir at 3.24 Å", "Ir": "12 Ta (8 at 2.81 and 4 at 3.24 Å)"}, "shortest_distances_of_other_pairs_Å": {"Ir–Ir": 3.32}, "lowest_mixture_of_other_formulas": [{"formula": "Ta", "space_group": "P-42_1m", "share_of_atoms": 0.556, "formation_energy_eV_per_atom": -0.01, "lies_below_the_elements_reference": true, "structure_is_from": "the Materials Project"}, {"formula": "Ta3Ir", "space_group": "Pm-3n", "share_of_atoms": 0.444, "formation_energy_eV_per_atom": -0.542, "structure_is_by_analogy": true}], "energy_above_that_mixture_meV_per_atom": 30}, "notes_on_the_results": {"notes": ["The relaxed crystal is itself among the listed phases, one from Alexandria.", "No lower state came from starting with parallel or opposed spins."]}, "run_times": {"relaxation_and_ground_state": ["The learned potential PET-MAD, first guess at the structure, which DFT may not use (9 atoms): 10 s on 4 vCPUs (Intel Xeon).", "r²SCAN single point, 10 runs (9 atoms): from 10 s (375 k-points, light settings) to 19 s (375 k-points, spin-polarised, light settings) on 4 vCPUs (AMD EPYC), summing to 2.5 min.", "r²SCAN single point, 8 runs (spin-polarised, light settings): from 10 s to 37 s (both of those: 18 atoms, 160 k-points) on 16 vCPUs (AMD EPYC), summing to 2.0 min.", "r²SCAN relaxation (9 atoms, 375 k-points, 5 steps): 8 s on 16 vCPUs (AMD EPYC).", "r²SCAN single point with band energies (9 atoms, 375 k-points, bands at 134 k-points): 8 s on 16 vCPUs (AMD EPYC).", "r²SCAN single point with density of states (9 atoms, 135 k-points, 1,080-point k-mesh for the density of states): 18 s on 4 vCPUs (AMD EPYC).", "r²SCAN+SOC single point with density of states (9 atoms, 135 k-points, 1,080-point k-mesh for the density of states): 18 s on 16 vCPUs (AMD EPYC).", "Together these used 53 vCPU-minutes."]}}